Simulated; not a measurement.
{"formula": "YAsO4", "space_group": "I4_1/amd", "property": "the gap, split-off energies, and Rashba and valley splittings of an insulator", "method": {"name": "a study of the band edges with spin–orbit coupling, starting from the crystal as relaxed in r²SCAN", "program": "dft", "settings": {"functional": "r2SCAN"}, "run_in": "r²SCAN with spin–orbit coupling", "as_run": ["The DFT code calculated the crystal again in r²SCAN with spin–orbit coupling, self-consistently and with no atom moved."], "in_general": "The DFT code finds the band edges self-consistently with spin–orbit coupling, on the ground state's structure. A Rashba or other linear coefficient is half the slope at which the spins' branches part, from where time reversal joins them. In r²SCAN, split-off energies lie typically 5% under the measurements in Carrier and Wei (arXiv:cond-mat/0403409). One giant Rashba splitting matches Sakano's photoemission (arXiv:1205.3005). The gaps are too narrow. The DFT code gives the levels and spins. Our own scripts take their differences and slopes, and take the crystal field out of a split-off energy by Hopfield's model."}, "notes": ["The DFT code calculated the crystal again in r²SCAN with spin–orbit coupling, self-consistently and with no atom moved.", "The crystal has an inversion, which with time reversal keeps every level twofold, so no band's spins are split."], "values": {"band_gap_with_spin–orbit_coupling_in_r²SCAN_in_eV": 4.87, "split-off_energy_of_the_valence_edge_in_r²SCAN_in_eV": null, "spin_splitting_at_the_valence_edge_in_r²SCAN_in_meV": 0, "linear_coefficient_of_the_valence_edge's_spin_splitting_in_r²SCAN_in_eV_Å": 0, "share_of_Rashba's_pattern_in_the_valence_edge's_spins_in_r²SCAN_in_%": 0, "share_of_the_valence_edge's_spins_on_one_axis_in_r²SCAN_in_%": null, "overall_share_of_the_valence_edge's_spins_on_one_axis_in_r²SCAN_in_%": null, "split-off_energy_of_the_conduction_edge_in_r²SCAN_in_eV": null, "spin_splitting_at_the_conduction_edge_in_r²SCAN_in_meV": 0, "linear_coefficient_of_the_conduction_edge's_spin_splitting_in_r²SCAN_in_eV_Å": 0, "share_of_Rashba's_pattern_in_the_conduction_edge's_spins_in_r²SCAN_in_%": 0, "share_of_the_conduction_edge's_spins_on_one_axis_in_r²SCAN_in_%": null, "overall_share_of_the_conduction_edge's_spins_on_one_axis_in_r²SCAN_in_%": null, "valley_splitting_of_the_valence_edge_in_r²SCAN_in_meV": 0}, "structure": {"origin_choice": 2, "cell": {"a": 7.067, "c": 6.297}, "sites": [["Y", "4a", 0, 0.75, 0.125], ["As", "4b", 0, 0.25, 0.375], ["O", "16h", 0, 0.0686, 0.2008]], "relaxed_in": "r²SCAN", "starting_structure": "a calculated one from the Materials Project"}, "notes_on_the_results": {"notes": ["Band gap with the coupling: 4.87 eV, direct, at Γ, against 4.87 eV without it.", "Without the coupling, neither edge is a threefold level that lies clear of the other bands, so no split-off energy is given."]}, "run_times": {"this_calculation": ["r²SCAN+SOC single point with band energies (12 atoms, 4×4×4 k-mesh, with a search for the band edges over many further k-points): 12 s on 16 vCPUs (Intel Xeon)."]}}